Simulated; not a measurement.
{"series": "Mn adatoms at a B step (with a triangular microfacet) of metals' close-packed faces", "what_changes": "the substrate's metal", "about": "These values are gathered from the members' own records, and the series may have further members that aren't given here. A pair of members is compared in the methods that have both. The methods disagree on it if two put it in opposite orders, each by more than any stated margin, and it's otherwise too close to tell if one is within that margin. Signs are counted likewise. A percentage is null where the mean size is within the margin. Agreement between methods doesn't show that they're right.", "quantities": [{"quantity": "barrier for hopping along the step's foot, in eV", "methods_and_checks": ["Plane-wave PAW in the DFT code. Sites and paths were searched on a learned potential that was corrected to each member's first method, and were converged in every semilocal one, while any hybrid's values are single points. The steps lie only four to six rows apart, and wider terraces weren't tried. That, the slab's thinness and its k-mesh can each move a small value by a large part of itself. A barrier for hopping is the highest saddle on the lowest route that was found from the adatom's lowest site to a copy of it, less that site's energy. Against 5 measured barriers along steps, r²SCAN+rVV10's median error is 35% (0.27 eV), and against 10 measured Ehrlich–Schwoebel barriers it is 0.15 eV (120% of their mean size), with 0.68 eV the worst. PBEsol's are 39% and 136%, and RPBE's 30% and 98%. Always guessing the median measured value would err by 18% and 0.05 eV (44%), so both miss our marks. It was noticed afterwards that one measured descent probably counts from a trap at the step's brink. Counted so, r²SCAN+rVV10's median error falls to 0.10 eV (85%), which still misses. Real steps have kinks, at which descent can be easier."], "members": [{"member": "Mg(0001)", "note": "Its own record lists a doubt.", "r²SCAN+rVV10": 0.171, "PBEsol": 0.188, "RPBE": 0.177}, {"member": "Ti(0001)", "note": "Its own record lists a doubt, and the adatom is only metastable on the surface.", "PBEsol": 0.351, "RPBE": 0.06}, {"member": "Ni(111)", "RPBE": 0.188, "r²SCAN+rVV10": 0.178}, {"member": "Cu(111)", "r²SCAN+rVV10": 0.208, "PBEsol": 0.236, "RPBE": 0.2}, {"member": "Ru(0001)", "note": "Its own record lists a doubt.", "PBEsol": 0.331, "r²SCAN+rVV10": 0.259, "RPBE": 0.269}, {"member": "Rh(111)", "note": "Its own record lists a doubt.", "PBEsol": 0.382, "r²SCAN+rVV10": 0.339, "RPBE": 0.317}, {"member": "Pd(111)", "note": "Its own record lists a doubt.", "PBEsol": 0.327, "r²SCAN+rVV10": 0.301, "RPBE": 0.269}, {"member": "Ag(111)", "r²SCAN+rVV10": 0.234, "PBEsol": 0.267, "RPBE": 0.204}, {"member": "Hf(0001)", "note": "Its own record lists a doubt.", "PBEsol": 0.047, "r²SCAN+rVV10": 0.263, "RPBE": 0.139}, {"member": "Re(0001)", "r²SCAN+rVV10": 0.215, "PBEsol": 0.18, "RPBE": 0.187}, {"member": "Os(0001)", "r²SCAN+rVV10": 0.264, "PBEsol": 0.373, "RPBE": 0.291}, {"member": "Ir(111)", "note": "Its own record lists a doubt.", "r²SCAN+rVV10": 0.386, "PBEsol": 0.457, "RPBE": 0.367}, {"member": "Pt(111)", "note": "Its own record lists a doubt.", "PBEsol": 0.339, "r²SCAN+rVV10": 0.31, "RPBE": 0.263}, {"member": "Au(111)", "note": "Its own record lists a doubt, and the adatom is only metastable on the surface.", "r²SCAN+rVV10": 0.259, "PBEsol": 0.288, "RPBE": 0.219}], "agreement": {"margin": 0.02, "r²SCAN+rVV10 against RPBE": {"on_each_member's_sign": {"agree": 13, "disagree": 0}, "on_each_pair's_order": {"agree": 52, "disagree": 7, "too_close_to_tell": 19}, "mean_difference": 0.0228, "mean_absolute_difference_as_percent_of_the_mean_size": 13.0, "mean_absolute_difference_in_changes_between_members_as_percent_of_their_mean_size": 53.3}, "PBEsol against RPBE": {"on_each_member's_sign": {"agree": 13, "disagree": 0}, "on_each_pair's_order": {"agree": 59, "disagree": 7, "too_close_to_tell": 12}, "mean_difference": 0.0618, "mean_absolute_difference_as_percent_of_the_mean_size": 33.8, "mean_absolute_difference_in_changes_between_members_as_percent_of_their_mean_size": 88.5}}}, {"quantity": "Ehrlich–Schwoebel barrier, by a hop, in eV", "methods_and_checks": ["Plane-wave PAW in the DFT code. Sites and paths were searched on a learned potential that was corrected to each member's first method, and were converged in every semilocal one, while any hybrid's values are single points. The steps lie only four to six rows apart, and wider terraces weren't tried. That, the slab's thinness and its k-mesh can each move a small value by a large part of itself. An Ehrlich–Schwoebel barrier is the descent's saddle less that of the terrace's hop. Against 5 measured barriers along steps, r²SCAN+rVV10's median error is 35% (0.27 eV), and against 10 measured Ehrlich–Schwoebel barriers it is 0.15 eV (120% of their mean size), with 0.68 eV the worst. PBEsol's are 39% and 136%, and RPBE's 30% and 98%. Always guessing the median measured value would err by 18% and 0.05 eV (44%), so both miss our marks. It was noticed afterwards that one measured descent probably counts from a trap at the step's brink. Counted so, r²SCAN+rVV10's median error falls to 0.10 eV (85%), which still misses. Real steps have kinks, at which descent can be easier."], "members": [{"member": "Mg(0001)", "note": "Its own record lists a doubt.", "r²SCAN+rVV10": 0.238, "PBEsol": 0.274, "RPBE": 0.144}, {"member": "Ti(0001)", "note": "Its own record lists a doubt, and the adatom is only metastable on the surface.", "PBEsol": 0.93, "RPBE": 1.426}, {"member": "Ni(111)", "RPBE": 0.605, "r²SCAN+rVV10": 0.611}, {"member": "Cu(111)", "r²SCAN+rVV10": 0.52, "PBEsol": 0.558, "RPBE": 0.428}, {"member": "Ru(0001)", "note": "Its own record lists a doubt.", "PBEsol": 0.597, "r²SCAN+rVV10": 0.662, "RPBE": 0.539}, {"member": "Rh(111)", "note": "Its own record lists a doubt.", "PBEsol": 0.573, "r²SCAN+rVV10": 0.607, "RPBE": 0.493}, {"member": "Pd(111)", "note": "Its own record lists a doubt.", "PBEsol": 0.659, "r²SCAN+rVV10": 0.612, "RPBE": 0.527}, {"member": "Ag(111)", "r²SCAN+rVV10": 0.387, "PBEsol": 0.425, "RPBE": 0.298}, {"member": "Hf(0001)", "note": "Its own record lists a doubt.", "PBEsol": 0.991, "RPBE": 0.864}, {"member": "Re(0001)", "r²SCAN+rVV10": 0.55, "PBEsol": 0.556, "RPBE": 0.457}, {"member": "Os(0001)", "r²SCAN+rVV10": 0.483, "PBEsol": 0.403, "RPBE": 0.368}, {"member": "Ir(111)", "note": "Its own record lists a doubt.", "r²SCAN+rVV10": 0.323, "PBEsol": 0.269, "RPBE": 0.241}, {"member": "Pt(111)", "note": "Its own record lists a doubt.", "PBEsol": 0.386, "r²SCAN+rVV10": 0.387, "RPBE": 0.339}], "agreement": {"margin": 0.02, "PBEsol against RPBE": {"on_each_member's_sign": {"agree": 12, "disagree": 0}, "on_each_pair's_order": {"agree": 57, "disagree": 3, "too_close_to_tell": 6}, "mean_difference": 0.0414, "mean_absolute_difference_as_percent_of_the_mean_size": 24.3, "mean_absolute_difference_in_changes_between_members_as_percent_of_their_mean_size": 40.1}, "r²SCAN+rVV10 against RPBE": {"on_each_member's_sign": {"agree": 11, "disagree": 0}, "on_each_pair's_order": {"agree": 49, "disagree": 1, "too_close_to_tell": 5}, "mean_difference": 0.0855, "mean_absolute_difference_as_percent_of_the_mean_size": 21.2, "mean_absolute_difference_in_changes_between_members_as_percent_of_their_mean_size": 21.2}}}, {"quantity": "Ehrlich–Schwoebel barrier, by exchange, in eV", "methods_and_checks": ["Plane-wave PAW in the DFT code. Sites and paths were searched on a learned potential that was corrected to each member's first method, and were converged in every semilocal one, while any hybrid's values are single points. The steps lie only four to six rows apart, and wider terraces weren't tried. That, the slab's thinness and its k-mesh can each move a small value by a large part of itself. An Ehrlich–Schwoebel barrier is the descent's saddle less that of the terrace's hop. Against 5 measured barriers along steps, r²SCAN+rVV10's median error is 35% (0.27 eV), and against 10 measured Ehrlich–Schwoebel barriers it is 0.15 eV (120% of their mean size), with 0.68 eV the worst. PBEsol's are 39% and 136%, and RPBE's 30% and 98%. Always guessing the median measured value would err by 18% and 0.05 eV (44%), so both miss our marks. It was noticed afterwards that one measured descent probably counts from a trap at the step's brink. Counted so, r²SCAN+rVV10's median error falls to 0.10 eV (85%), which still misses. Real steps have kinks, at which descent can be easier."], "members": [{"member": "Mg(0001)", "note": "Its own record lists a doubt.", "r²SCAN+rVV10": -0.006, "PBEsol": 0.0, "RPBE": 0.002}, {"member": "Ti(0001)", "note": "Its own record lists a doubt, and the adatom is only metastable on the surface.", "PBEsol": 0.02, "RPBE": 0.41}, {"member": "Ni(111)", "RPBE": 0.34, "r²SCAN+rVV10": 0.392}, {"member": "Cu(111)", "r²SCAN+rVV10": 0.193, "PBEsol": 0.138, "RPBE": 0.114}, {"member": "Ru(0001)", "note": "Its own record lists a doubt.", "PBEsol": 0.834, "r²SCAN+rVV10": 0.943, "RPBE": 0.854}, {"member": "Rh(111)", "note": "Its own record lists a doubt.", "PBEsol": 0.457, "r²SCAN+rVV10": 0.52, "RPBE": 0.443}, {"member": "Pd(111)", "note": "Its own record lists a doubt.", "PBEsol": 0.185, "r²SCAN+rVV10": 0.198, "RPBE": 0.127}, {"member": "Ag(111)", "r²SCAN+rVV10": 0.062, "PBEsol": 0.054, "RPBE": 0.006}, {"member": "Hf(0001)", "note": "Its own record lists a doubt.", "PBEsol": 0.294, "RPBE": 0.567}, {"member": "Ir(111)", "note": "Its own record lists a doubt.", "r²SCAN+rVV10": 0.842, "PBEsol": 0.738, "RPBE": 0.76}, {"member": "Pt(111)", "note": "Its own record lists a doubt.", "PBEsol": 0.474, "r²SCAN+rVV10": 0.51, "RPBE": 0.468}, {"member": "Au(111)", "note": "Its own record lists a doubt, and the adatom is only metastable on the surface.", "r²SCAN+rVV10": -0.052, "PBEsol": -0.045, "RPBE": -0.059}], "agreement": {"margin": 0.02, "PBEsol against RPBE": {"on_each_member's_sign": {"agree": 8, "disagree": 0, "too_close_to_tell": 3}, "on_each_pair's_order": {"agree": 46, "disagree": 5, "too_close_to_tell": 4}, "mean_difference": -0.0494, "mean_absolute_difference_as_percent_of_the_mean_size": 22.9, "mean_absolute_difference_in_changes_between_members_as_percent_of_their_mean_size": 36.4}, "r²SCAN+rVV10 against RPBE": {"on_each_member's_sign": {"agree": 8, "disagree": 0, "too_close_to_tell": 2}, "on_each_pair's_order": {"agree": 42, "disagree": 0, "too_close_to_tell": 3}, "mean_difference": 0.0547, "mean_absolute_difference_as_percent_of_the_mean_size": 17.7, "mean_absolute_difference_in_changes_between_members_as_percent_of_their_mean_size": 9.8}}}, {"quantity": "energy at the step's foot, from the terrace, in eV", "methods_and_checks": ["Plane-wave PAW in the DFT code. Sites and paths were searched on a learned potential that was corrected to each member's first method, and were converged in every semilocal one, while any hybrid's values are single points. The steps lie only four to six rows apart, and wider terraces weren't tried. That, the slab's thinness and its k-mesh can each move a small value by a large part of itself. It is negative where the step's foot binds the adatom more strongly than the terrace does. It wasn't checked against measurements."], "members": [{"member": "Mg(0001)", "note": "Its own record lists a doubt.", "r²SCAN+rVV10": -0.815, "PBEsol": -0.871, "RPBE": -0.738}, {"member": "Al(111)", "note": "Its own record lists a doubt, and the adatom is only metastable on the surface.", "r²SCAN+rVV10": -0.946, "PBEsol": -1.07, "RPBE": -0.899}, {"member": "Ti(0001)", "note": "Its own record lists a doubt, and the adatom is only metastable on the surface.", "PBEsol": -0.932, "RPBE": -0.389}, {"member": "Ni(111)", "RPBE": -0.572, "r²SCAN+rVV10": -0.745}, {"member": "Cu(111)", "r²SCAN+rVV10": -0.699, "PBEsol": -0.757, "RPBE": -0.589}, {"member": "Ru(0001)", "note": "Its own record lists a doubt.", "PBEsol": -0.608, "r²SCAN+rVV10": -0.509, "RPBE": -0.455}, {"member": "Rh(111)", "note": "Its own record lists a doubt.", "PBEsol": -0.779, "r²SCAN+rVV10": -0.721, "RPBE": -0.621}, {"member": "Pd(111)", "note": "Its own record lists a doubt.", "PBEsol": -0.831, "r²SCAN+rVV10": -0.805, "RPBE": -0.68}, {"member": "Ag(111)", "r²SCAN+rVV10": -0.605, "PBEsol": -0.676, "RPBE": -0.485}, {"member": "Hf(0001)", "note": "Its own record lists a doubt.", "PBEsol": -0.706, "r²SCAN+rVV10": -0.497, "RPBE": -0.451}, {"member": "Re(0001)", "r²SCAN+rVV10": -0.432, "PBEsol": -0.618, "RPBE": -0.4}, {"member": "Os(0001)", "r²SCAN+rVV10": -0.461, "PBEsol": -0.589, "RPBE": -0.416}, {"member": "Ir(111)", "note": "Its own record lists a doubt.", "r²SCAN+rVV10": -0.739, "PBEsol": -0.791, "RPBE": -0.601}, {"member": "Pt(111)", "note": "Its own record lists a doubt.", "PBEsol": -0.772, "r²SCAN+rVV10": -0.74, "RPBE": -0.59}, {"member": "Au(111)", "note": "Its own record lists a doubt, and the adatom is only metastable on the surface.", "r²SCAN+rVV10": -0.694, "PBEsol": -0.753, "RPBE": -0.53}], "agreement": {"margin": 0.02, "r²SCAN+rVV10 against RPBE": {"on_each_member's_sign": {"agree": 14, "disagree": 0}, "on_each_pair's_order": {"agree": 78, "disagree": 1, "too_close_to_tell": 12}, "mean_difference": -0.0986, "mean_absolute_difference_as_percent_of_the_mean_size": 17.2, "mean_absolute_difference_in_changes_between_members_as_percent_of_their_mean_size": 37.1}, "PBEsol against RPBE": {"on_each_member's_sign": {"agree": 14, "disagree": 0}, "on_each_pair's_order": {"agree": 67, "disagree": 12, "too_close_to_tell": 12}, "mean_difference": -0.208, "mean_absolute_difference_as_percent_of_the_mean_size": 37.1, "mean_absolute_difference_in_changes_between_members_as_percent_of_their_mean_size": 51.3}}}, {"quantity": "adsorption energy at the step's foot, in eV", "methods_and_checks": ["Plane-wave PAW in the DFT code. Sites and paths were searched on a learned potential that was corrected to each member's first method, and were converged in every semilocal one, while any hybrid's values are single points. The steps lie only four to six rows apart, and wider terraces weren't tried. That, the slab's thinness and its k-mesh can each move a small value by a large part of itself. An adsorption energy is from the clean slab and the free atom, and is negative where the atom binds. Against 26 measured adsorption energies of metal atoms, nearly all on metals, r²SCAN+rVV10's median error is 26% (0.53 eV; always guessing the measured median gives 15%), and it binds too strongly in 21. That misses our mark of 10%."], "members": [{"member": "Mg(0001)", "note": "Its own record lists a doubt.", "r²SCAN+rVV10": -2.258, "PBEsol": -2.542, "RPBE": -1.911}, {"member": "Al(111)", "note": "Its own record lists a doubt, and the adatom is only metastable on the surface.", "r²SCAN+rVV10": -2.978, "PBEsol": -3.543, "RPBE": -2.686}, {"member": "Ti(0001)", "note": "Its own record lists a doubt, and the adatom is only metastable on the surface.", "PBEsol": -4.555, "RPBE": -3.12}, {"member": "Ni(111)", "RPBE": -3.411, "r²SCAN+rVV10": -3.998}, {"member": "Cu(111)", "r²SCAN+rVV10": -3.407, "PBEsol": -3.641, "RPBE": -2.653}, {"member": "Zn(0001)", "note": "Its own record lists a doubt, and the adatom is only metastable on the surface.", "r²SCAN+rVV10": -2.678, "PBEsol": -3.022, "RPBE": -2.124}, {"member": "Ru(0001)", "note": "Its own record lists a doubt.", "PBEsol": -4.496, "r²SCAN+rVV10": -4.074, "RPBE": -3.432}, {"member": "Rh(111)", "note": "Its own record lists a doubt.", "PBEsol": -4.738, "r²SCAN+rVV10": -4.44, "RPBE": -3.666}, {"member": "Pd(111)", "note": "Its own record lists a doubt.", "PBEsol": -4.806, "r²SCAN+rVV10": -4.527, "RPBE": -3.734}, {"member": "Ag(111)", "r²SCAN+rVV10": -2.794, "PBEsol": -3.074, "RPBE": -2.066}, {"member": "Hf(0001)", "note": "Its own record lists a doubt.", "PBEsol": -4.025, "r²SCAN+rVV10": -3.629, "RPBE": -3.139}, {"member": "Re(0001)", "r²SCAN+rVV10": -3.783, "PBEsol": -4.287, "RPBE": -3.233}, {"member": "Os(0001)", "r²SCAN+rVV10": -4.239, "PBEsol": -4.681, "RPBE": -3.607}, {"member": "Ir(111)", "note": "Its own record lists a doubt.", "r²SCAN+rVV10": -4.731, "PBEsol": -5.016, "RPBE": -3.934}, {"member": "Pt(111)", "note": "Its own record lists a doubt.", "PBEsol": -5.061, "r²SCAN+rVV10": -4.908, "RPBE": -4.018}, {"member": "Au(111)", "note": "Its own record lists a doubt, and the adatom is only metastable on the surface.", "r²SCAN+rVV10": -3.712, "PBEsol": -3.914, "RPBE": -2.872}], "agreement": {"margin": 0.02, "all methods": {"on_each_member's_sign": {"agree": 16, "disagree": 0}, "on_each_pair's_order": {"agree": 113, "disagree": 5, "too_close_to_tell": 1}}, "r²SCAN+rVV10 against RPBE": {"on_each_member's_sign": {"agree": 15, "disagree": 0}, "on_each_pair's_order": {"agree": 102, "disagree": 3}, "mean_difference": -0.645, "mean_absolute_difference_as_percent_of_the_mean_size": 20.8, "mean_absolute_difference_in_changes_between_members_as_percent_of_their_mean_size": 25.4}, "PBEsol against RPBE": {"on_each_member's_sign": {"agree": 15, "disagree": 0}, "on_each_pair's_order": {"agree": 100, "disagree": 4, "too_close_to_tell": 1}, "mean_difference": -1.01, "mean_absolute_difference_as_percent_of_the_mean_size": 32.9, "mean_absolute_difference_in_changes_between_members_as_percent_of_their_mean_size": 21.4}}}]}